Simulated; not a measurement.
{"formula": "Ba2Ni2ClF7", "space_group": "P2_1/m", "property": "electric field gradients and quadrupole couplings", "method": {"name": "r²SCAN+U (U = 2.4 eV on Ni)", "program": "our DFT code", "known_error": "In our tests on 74 crystals, none a known magnet or with a U, 83 quadrupole couplings lay typically 10% from the measured ones, but small ones can be far off, and in four salts with nearly degenerate d orbitals Fe's Mössbauer splittings were mostly 1.6 to 3 times too large."}, "notes": ["The gradients are for atoms at rest. Vzz is the tensor's principal value of largest size. A coupling is the size of eQVzz/h, for the isotope's tabulated quadrupole moment Q (Stone, IAEA, INDC(NDS)-0833, 2021). A site's number counts its element's sites in the structure's order.", "The gradients are those of the magnetic state, whose order, uneven filling of the orbitals or slight distortion can give a site a gradient or an asymmetry that the structure's symmetry forbids. Where it makes a site's atoms differ, the largest is given. An NQR line leaves out the hyperfine field of that order, which would split it.", "The remaining notes are on the crystal's structure and ground state.", "In our tests on five chlorides and bromides, the gap in r²SCAN with a U was up to 1.5 eV too narrow. We have tested no fluoride, whose gap may be several eV too narrow.", "r²SCAN+U can choose the wrong magnetic order, or give one to a crystal that really has none."], "caution": "Some of these results are doubtful; see the notes after them.", "values": {"sites": {"Ba1": {"Vzz_1e21_V_per_m2": 7.12, "asymmetry": 0.47, "isotope": "137Ba", "quadrupole_coupling_size_MHz": 40.6, "highest_NQR_line_MHz": 21.1}, "Ba2": {"Vzz_1e21_V_per_m2": 5.71, "asymmetry": 0.12, "isotope": "137Ba", "quadrupole_coupling_size_MHz": 32.6, "highest_NQR_line_MHz": 16.3}, "Ni1": {"Vzz_1e21_V_per_m2": 3.73, "asymmetry": 0.03, "isotope": "61Ni", "quadrupole_coupling_size_MHz": 14.6, "highest_NQR_line_MHz": 7.32}, "Ni2": {"Vzz_1e21_V_per_m2": 4.41, "asymmetry": 0.01, "isotope": "61Ni", "quadrupole_coupling_size_MHz": 17.3, "highest_NQR_line_MHz": 8.64}, "Cl": {"Vzz_1e21_V_per_m2": 10.5, "asymmetry": 0.15, "Vzz_axis": "along c (towards a neighbouring Ni)", "isotope": "35Cl", "quadrupole_coupling_size_MHz": 20.8, "highest_NQR_line_MHz": 10.5}, "F1": {"Vzz_1e21_V_per_m2": 9.48, "asymmetry": 0.19}, "F2": {"Vzz_1e21_V_per_m2": 5.23, "asymmetry": 0.2}, "F3": {"Vzz_1e21_V_per_m2": 5.31, "asymmetry": 0.13}, "F4": {"Vzz_1e21_V_per_m2": 9.78, "asymmetry": 0.05}}}, "structure": {"cell": {"a": 7.619, "b": 5.788, "c": 8.814, "beta": 106.7}, "sites": [["Ba", "2e", 0.169, 0.25, 0.4113], ["Ba", "2e", 0.2065, 0.25, 0.9284], ["Ni", "2e", 0.6737, 0.25, 0.2665], ["Ni", "2e", 0.685, 0.25, 0.826], ["Cl", "2e", 0.6213, 0.25, 0.5321], ["F", "2e", 0.7464, 0.25, 0.0644], ["F", "4f", 0.127, 0.5094, 0.1579], ["F", "4f", 0.1398, 0.5037, 0.6558], ["F", "4f", 0.4938, 0.4978, 0.1738]], "relaxed_in": "r²SCAN+U (U = 2.4 eV on Ni)", "starting_structure": "a measured one from the Crystallography Open Database"}, "ground_state": {"method": "r²SCAN+U", "program": "our DFT code", "energy_above_hull_meV_per_atom": 0, "magnetic_order": "ferrimagnetic"}, "notes_on_the_results": {"notes": ["By Löwdin's projections, Cl's p orbital along the axis of Vzz holds 1.79 electrons, and the two across it 1.88 each on average. These counts move charge from anions to cations, so they compare only between sites with like neighbours, and to about 0.03 electron. In our tests an imbalance of under 0.2 electron followed the gradient poorly.", "The gradient at Ni1 and Ni2 is less sure than the known error says. In our repeats of gradients over 0.3 × 10²¹ V/m² that passed our other checks, our DFT code's and VASP's sizes differed by over a quarter at 17 of 48 sites of Ni and 12 of 44 of Ir, against 4% of all others.", "The remaining notes are on the crystal's structure and ground state.", "Its opposed Ni moments are equal, as in an antiferromagnet, and it counts as ferrimagnetic only because no symmetry relates their sites."]}, "run_times": {"this_property": ["Our DFT code, r²SCAN+U single point with electric field gradients (24 atoms, 120 k-points, spin-polarised): 63 s on 16 vCPUs (AMD EPYC).", "Our DFT code, r²SCAN+U single point (24 atoms, 120 k-points, spin-polarised): 87 s on 16 vCPUs (AMD EPYC).", "Together these used 40 vCPU-minutes."]}}